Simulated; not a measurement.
{"material": "A free film of wurtzite (P6₃mc) ZnO with (10-10) faces, 6 layers of cations thick, at -2% biaxial strain, bare", "series": ["A free film of wurtzite (P6₃mc) ZnO with (10-10) faces, 6 layers of cations thick, bare. What changes is the strain.", "A free film of a compound in the phase wurtzite (P6₃mc) with (10-10) faces, 6 layers of cations thick, at -2% biaxial strain, bare. What changes is the compound."], "method": "Plane-wave PAW DFT in VASP 6.6.1, with static nuclei and a 600 eV cutoff, on a neutral periodic film of Zn12O12 with 14 Å of vacuum and a dipole correction. It was cut from the crystal's r²SCAN+rVV10 structure (indexed on a cell of 3.231, 3.231 and 5.200 Å at 90.0°, 90.0° and 120.0°), with a face of 3.166 × 5.096 Å at 90.0°. Energies are on a 3×3 k-mesh that is shifted off Γ. Levels are on a 6×4 one with Γ, which can miss a band's edge, and so are HSE06's energies, as differences from r²SCAN+rVV10's. One-shot HSE06 is HSE06's energy and levels on r²SCAN+rVV10's orbitals, without self-consistency. There is no vibrational energy, substrate or electrode. The learned potential PET-MAD, with an electrostatic term of ours, relaxed 324 arrangements of a face on 2 cuts of the crystal, with the inside held, and then 30 whole films. With its steps, r²SCAN+rVV10 relaxed 1 structure. No larger cell was searched, and no other phase unless the film fell into it. Every atom was free, with no symmetry. The other functionals' values are single points on that structure and on its crystal's. By our own marks, a film keeps its phase if at most a twentieth of its middle layers' bonds break, as few are new, and as vectors they lie within 0.28 Å of the crystal's on average. A bond that moves by over 1.2 Å counts as broken.", "known_errors": ["r²SCAN+rVV10's bare surface energies, as means over Wulff shapes, against 17 measured on oxides, nearly all by calorimetry on powders: 28% off on average (our mark is 25%), and 7 are too large in size; the changes between them are 79% off (mark 50%), and 37 of 49 go the right way. This missed our marks. The measurements disagree too: monoclinic ZrO2 has 3.45 J/m² by its heat of solution (Radha et al., 2009), and 1.93 by that of adsorbing water (Drazin and Castro, 2015).", "r²SCAN+rVV10's shifts of the outer atoms, against 18 from diffraction on TiO2, Al2O3, MgO and ZnO: 64% off on average (our mark is 40%), and 12 are too large in size; 16 of 18 have the right sign. This missed our marks.", "The crystals' ionisation energies in HSE06, one-shot or self-consistent, against 9 from photoemission on oxides and GaN: 7% off on average (our mark is 10%), and 3 are too large in size; the changes between them are 71% off (mark 50%), and 24 of 27 go the right way. This missed our marks.", "A search with twice the effort, from another seed, found a lower form, by over 0.02 J/m², in 0 of 40 bare films that keep their phase. The largest gain was 0.00 J/m², or 0% of their mean surface energy.", "The records give the forms so found, but a film with no such start may have missed as much.", "In PBEsol, Quantum ESPRESSO's energies for each area differ from VASP's by 1.1% on average, in 82 of our bare films.", "On average over the 27 of our bare ZnO films that had both, one-shot HSE06 differs from self-consistent HSE06 by 0.4% in the energy for each area, +0.32 eV (+5.0%) in the ionisation energy and +0.09 eV (+3.4%) in the gap."], "thickness_at_the_crystal's_density_nm": 1.72, "r²SCAN+rVV10_phase": "Of the 24 bonds that its middle has as cut, it has broken 0, and it has made 0 new. As vectors they lie 0.03 Å from the crystal's. The coordination there is 4.0. So it keeps its phase.", "energies": {"about": "The film's energy over that of its crystal under the same strain, for the area of its two faces, so it's their mean.", "surface_energy_J_per_m2": {"r²SCAN+rVV10": 1.403, "r²SCAN": 1.223, "PBEsol": 1.099, "LDA": 1.241, "one-shot HSE06": 1.114, "spread_as_percent_of_the_main_value": 22}, "the_compound's_usual_phase": "wurtzite (P6₃mc)", "the_film's_energy_over_that_phase's_crystal_meV_per_cation": {"r²SCAN+rVV10": 245.9, "r²SCAN": 219.2, "PBEsol": 196.8, "LDA": 209.0, "one-shot HSE06": 205.0}, "its_own_crystal's_part_of_that_meV_per_cation": {"r²SCAN+rVV10": 10.4, "r²SCAN": 13.9, "PBEsol": 12.4, "LDA": 0.8, "one-shot HSE06": 17.9}}, "r²SCAN+rVV10_stress": {"about": "The film's stress beyond its crystal's, as the mean of its two faces. It's positive where a face would shrink, and x is along the cell's first axis.", "surface_stress_N_per_m": {"xx": -1.78, "yy": -1.11, "xy": -0.01}, "the_crystal's_own_GPa": {"xx": -3.35, "yy": -3.77, "xy": 0.01}}, "r²SCAN+rVV10_polarisation": {"cations'_mean_shift_against_the_anions_along_x_y_and_the_normal_A": {"in_the_crystal": [0.0, 0.58, 0.0], "in_the_film's_middle": [-0.001, 0.581, 0.0]}, "about_that_shift": "The film's is the crystal's, plus the mean change in each middle cation's offset from the centre of the 5 anions that are its nearest in the unstrained crystal.", "that_shift_in_the_middle_along_the_crystal's_as_percent_of_it": 100}, "levels_eV": {"the_top's_vacuum_over_the_bottom's": {"r²SCAN+rVV10": -0.02, "r²SCAN": -0.02, "PBEsol": -0.02, "LDA": -0.02}, "about_the_edges": "Against the vacuum beside each face. The film's own edges are its last filled and first empty levels, wherever in the film they lie. The crystal's edges are those of the bulk, placed by the mean potential at the middle layers' cations, so they leave out surface states and confinement.", "the_film's_own_edges": {"r²SCAN+rVV10": {"top": {"ionisation_energy": 5.88, "electron_affinity": 4.84}, "bottom": {"ionisation_energy": 5.9, "electron_affinity": 4.86}, "gap": 1.04}, "one-shot HSE06": {"top": {"ionisation_energy": 6.96, "electron_affinity": 4.56}, "bottom": {"ionisation_energy": 6.98, "electron_affinity": 4.58}, "gap": 2.4}}, "the_crystal's_edges": {"r²SCAN+rVV10": {"top": {"ionisation_energy": 6.26, "electron_affinity": 5.08}, "bottom": {"ionisation_energy": 6.27, "electron_affinity": 5.09}, "gap": 1.18}, "one-shot HSE06": {"top": {"ionisation_energy": 7.33, "electron_affinity": 4.74}, "bottom": {"ionisation_energy": 7.34, "electron_affinity": 4.76}, "gap": 2.58}}, "a_triplet's_energy_over_this_state_in_r²SCAN+rVV10": "about 3.0. "}, "r²SCAN+rVV10_structure": {"about": "Coordinations are Hoppe's effective ones, with their weighted bond lengths. An anion's charge is Bader's, with its hydrogens'. A face's anions are those down to 1.2 Å under its outer layer of cations.", "its_cut_leaves_two_like_faces": true, "the_crystal": {"coordination": 4.0, "bond_A": 1.96, "bader_charge_e": 1.27, "anions": ["2 O on 4 cations at 1.96 Å, -1.27 e"]}, "layers_of_cations_from_the_top": {"coordination": [3.4, 4.0, 4.0, 4.0, 4.0, 3.4], "bond_A": [1.917, 1.96, 1.96, 1.96, 1.96, 1.917], "bader_charge_e": [1.24, 1.26, 1.27, 1.27, 1.26, 1.24]}, "spacings_between_them_A": [2.776, 2.851, 2.859, 2.851, 2.777], "their_changes_from_the_crystal's_percent": [-3.1, -0.5, -0.2, -0.5, -3.1], "each_face's_anions_and_any_foreign_ones_inside": {"top": ["1 O on 3 cations at 1.89 Å, -1.21 e", "1 O on 4 cations at 1.94 Å, -1.25 e"], "bottom": ["1 O on 3 cations at 1.89 Å, -1.21 e", "1 O on 4 cations at 1.94 Å, -1.25 e"]}, "cell_A": [[3.166, 0.0, 0.0], [0.0, 5.096, 0.0], [0.0, 0.0, 29.4]], "fractional_positions": {"O": "0.9929 0.8856 0.7616; 0.4936 0.3768 0.7253; 0.4917 0.8795 0.6644; 0.9924 0.3773 0.6282; 0.9897 0.8789 0.5665; 0.4904 0.3786 0.5310; 0.4882 0.8789 0.4690; 0.9885 0.3797 0.4335; 0.9873 0.8794 0.3717; 0.4875 0.3827 0.3356; 0.4886 0.8815 0.2747; 0.9885 0.3907 0.2384", "Zn": "0.9938 0.5315 0.7495; 0.4929 0.9936 0.7305; 0.4924 0.4961 0.6606; 0.9916 0.9907 0.6306; 0.9902 0.4931 0.5646; 0.4896 0.9923 0.5326; 0.4884 0.4926 0.4674; 0.9880 0.9938 0.4354; 0.9872 0.4927 0.3695; 0.4871 0.9993 0.3394; 0.4885 0.4986 0.2695; 0.9887 0.0366 0.2505"}}, "run_times": ["a crystal's r²SCAN+rVV10 relaxation in VASP, with steps from PET-MAD, 2 runs (4 atoms): 283 to 666 s each on 8 vCPUs (AMD EPYC, Intel Xeon).", "a search of the faces with the learned potential PET-MAD, 3 runs (24 atoms): 97 to 110 s each on 16 vCPUs (AMD EPYC, Intel Xeon).", "a film's r²SCAN+rVV10 relaxation in VASP, with steps from PET-MAD (24 atoms): 543 s on 16 vCPUs (AMD EPYC).", "relaxations with the learned potential PET-MAD (24 atoms): 40 s on 8 vCPUs (Intel Xeon).", "a film's single points in VASP, in r²SCAN+rVV10, r²SCAN, PBEsol and the LDA, with Bader's charges by critic2 (24 atoms): 543 s on 16 vCPUs (Intel Xeon).", "a film's r²SCAN+rVV10 single point in VASP, as a triplet (24 atoms): 831 s on 16 vCPUs (AMD EPYC).", "a film's one-shot HSE06 single point in VASP, after one in r²SCAN+rVV10 (24 atoms): 1,132 s on 16 vCPUs (Intel Xeon).", "a crystal's single points in VASP, in r²SCAN+rVV10, r²SCAN, PBEsol and the LDA, with Bader's charges by critic2, 3 runs (4 atoms): 141 to 258 s each on 8 vCPUs (AMD EPYC, Intel Xeon).", "a crystal's one-shot HSE06 single point in VASP, after one in r²SCAN+rVV10, 3 runs (4 atoms): 291 to 370 s each on 8 vCPUs (AMD EPYC, Intel Xeon)."]}